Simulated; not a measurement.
{"formula": "MgPt3Ga2", "space_group": "P6/mmm", "property": "orbital make-up of the electronic states", "method": {"name": "r²SCAN, with Löwdin's projections of the states", "program": "our DFT code", "known_error": "In our tests on 61 crystals, our DFT code and VASP agreed within 0.05 eV on a centre and 1 point on a share nine times in ten, but another choice of orbitals often changes a share by 10 to 60% of itself, and typically moves a centre by 0.1 eV, or by 0.3 for an early metal's d and 0.7 for a metal's p."}, "notes": ["Our DFT code projects the states on free atoms' orbitals, made orthogonal by Löwdin's method, and our own script averages over energy, so counts and shares are approximate.", "A shell's centre is the mean energy of the middle 80% of its filled states, over all its element's atoms, and its marks are the means around their 10% and 90% points. Its count includes its share of the bonds, so a formally empty shell has one too.", "Energies are from the Fermi level, and states are counted down to −12 eV, or −17 for Ga 4s and Ga 4p. A shell may have gaps between its marks, so its centre is a mean and needn't be a level. Weight in a distant band can pull a mark far out, and the centre too.", "Densities of states are of both spins, and are converged to about 5%, except beside narrow peaks and in dips. Those at the Fermi level are averaged over about 0.1 eV, so beside a steep edge they take in its tail.", "The rest of the states lies in shells that aren't named, such as most elements' outer s, or in no orbital, as between the atoms. Most metals' empty p shells aren't projected on, so their neighbours' counts and shares take in part of that weight.", "These states are calculated without spin–orbit coupling, which would split Pt 5d."], "values": {"filled_shells": {"Pt 5d": {"electrons_per_atom": 9.1, "centre_eV": -3.81, "lower_mark_eV": -6.0, "upper_mark_eV": -1.9}, "Ga 4s": {"electrons_per_atom": 1.2, "centre_eV": -7.05, "lower_mark_eV": -9.7, "upper_mark_eV": -1.7}, "Ga 4p": {"electrons_per_atom": 2.2, "centre_eV": -4.06, "lower_mark_eV": -7.7, "upper_mark_eV": -0.6}}, "states_at_the_fermi_level_per_eV_per_atom": 0.23, "mean_states_per_eV_per_atom_in_ranges_from_the_fermi_level": {"−1.5 to 0 eV": 0.39, "−0.3 to 0 eV": 0.29, "0 to 0.3 eV": 0.23, "0 to 1.5 eV": 0.3}, "shares_at_the_fermi_level_percent": {"Ga 4p": 42, "Pt 5d": 31, "Ga 4s": 6, "the rest": 22}, "states_at_the_fermi_level_per_eV_per_atom_of_its_element": {"Pt 5d": 0.14, "Ga 4s": 0.042, "Ga 4p": 0.29}}, "structure": {"cell": {"a": 5.521, "c": 4.044}, "sites": [["Mg", "1a", 0, 0, 0], ["Pt", "3f", 0.5, 0, 0], ["Ga", "2d", "1/3", "2/3", 0.5]], "relaxed_in": "r²SCAN", "starting_structure": "a calculated one from the Alexandria database"}, "ground_state": {"method": "r²SCAN", "program": "our DFT code", "energy_above_hull_meV_per_atom": 42, "magnetic_order": "none"}, "notes_on_the_results": {"notes": ["Within 1.5 eV of the Fermi level the density of states, per eV and atom and averaged over about 0.1 eV, is highest (0.59) at −1.35 eV. It stays above half of that from −1.68 to −0.18 eV, which reaches beyond those 1.5 eV. Within 1.5 eV of the Fermi level it is lowest (0.21) at the upper end of that range."]}, "run_times": {"this_property": ["Our DFT code, r²SCAN single point with density of states (6 atoms, 576 k-points, 3,136-point k-mesh for the density of states): 23 s on 4 vCPUs (AMD EPYC)."]}}